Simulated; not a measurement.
{"formula": "Mg2Cd3TeS4", "space_group": "I-4m2", "property": "infrared spectrum", "method": {"name": "r²SCAN+rVV10, from the harmonic vibrations at Γ and the Born charges, with the response to a field in r²SCAN", "program": "dft", "known_error": "In our tests of r²SCAN on 200 measured infrared and Raman lines of 41 crystals, half of the frequencies were within 1.6% and nine in ten within 7%, soft ones worst, but no intensity was compared with a measurement."}, "notes": ["By symmetry, the optical modes are 4A1, seen in Raman spectra alone; and 5B2 + 9E, seen in both Raman and infrared spectra.", "Only a few kinds of bond are examined in naming a mode's motion, so it may also stretch others.", "The lines are at their harmonic, transverse frequencies. Stability away from Γ wasn't calculated. Intensities are areas, averaged over directions and for a mole of the formula as it's written. A relative one has the largest as 100, and is null where symmetry forbids the line. Brackets give the direction of the field that is absorbed. Only the main shares of the kinetic energy are given.", "The values leave out spin–orbit coupling.", "The remaining notes are on the crystal's structure and ground state.", "The gap in r²SCAN+rVV10 is typically 20 to 30% too narrow, by our tests."], "values": {"infrared_active_lines": 14, "strongest_line_cm-1": 314, "its_intensity_km_per_mol": 804, "total_intensity_km_per_mol": 3085, "highest_polar_longitudinal_frequency_cm-1": 377, "lines": [{"frequency_cm-1": 30, "symmetry": "E (⊥ c)", "relative_intensity": 0, "raman_active": true, "kinetic_energy": "Cd 65%, Te 24%"}, {"frequency_cm-1": 46, "symmetry": "E (⊥ c)", "relative_intensity": 0, "raman_active": true, "kinetic_energy": "Cd 78%, S 16%"}, {"frequency_cm-1": 73, "symmetry": "B2 (∥ c)", "relative_intensity": 0, "raman_active": true, "kinetic_energy": "Cd 67%, Te 16%"}, {"frequency_cm-1": 91, "symmetry": "E (⊥ c)", "relative_intensity": 2, "raman_active": true, "kinetic_energy": "S 42%, Mg 36%, Cd 22%"}, {"frequency_cm-1": 93, "symmetry": "E (⊥ c)", "relative_intensity": 0, "raman_active": true, "kinetic_energy": "S 50%, Mg 43%"}, {"frequency_cm-1": 106, "symmetry": "A1", "relative_intensity": null, "raman_active": true, "kinetic_energy": "Cd 67%, S 23%"}, {"frequency_cm-1": 149, "symmetry": "E (⊥ c)", "relative_intensity": 18, "raman_active": true, "kinetic_energy": "Te 52%, Cd 48%"}, {"frequency_cm-1": 168, "symmetry": "B2 (∥ c)", "relative_intensity": 5, "raman_active": true, "kinetic_energy": "Te 61%, Cd 26%"}, {"frequency_cm-1": 184, "symmetry": "A1", "relative_intensity": null, "raman_active": true, "kinetic_energy": "S 41%, Mg 33%, Cd 27%"}, {"frequency_cm-1": 186, "symmetry": "B2 (∥ c)", "relative_intensity": 27, "raman_active": true, "kinetic_energy": "S 41%, Cd 41%, Mg 16%", "motion": "stretches Cd–S"}, {"frequency_cm-1": 250, "symmetry": "E (⊥ c)", "relative_intensity": 45, "raman_active": true, "kinetic_energy": "S 86%", "motion": "stretches Cd–S"}, {"frequency_cm-1": 259, "symmetry": "E (⊥ c)", "relative_intensity": 59, "raman_active": true, "kinetic_energy": "S 84%", "motion": "stretches Cd–S"}, {"frequency_cm-1": 275, "symmetry": "A1", "relative_intensity": null, "raman_active": true, "kinetic_energy": "S 95%", "motion": "stretches Cd–S"}, {"frequency_cm-1": 278, "symmetry": "B2 (∥ c)", "relative_intensity": 0, "raman_active": true, "kinetic_energy": "S 87%", "motion": "stretches Cd–S"}, {"frequency_cm-1": 314, "symmetry": "B2 (∥ c)", "relative_intensity": 100, "raman_active": true, "kinetic_energy": "Mg 69%, S 30%", "motion": "stretches Mg–S"}, {"frequency_cm-1": 340, "symmetry": "E (⊥ c)", "relative_intensity": 61, "raman_active": true, "kinetic_energy": "Mg 54%, S 46%", "motion": "stretches Mg–S"}, {"frequency_cm-1": 344, "symmetry": "E (⊥ c)", "relative_intensity": 66, "raman_active": true, "kinetic_energy": "Mg 53%, S 47%", "motion": "stretches Mg–S"}, {"frequency_cm-1": 365, "symmetry": "A1", "relative_intensity": null, "raman_active": true, "kinetic_energy": "Mg 58%, S 41%", "motion": "stretches Mg–S"}]}, "structure": {"cell": {"a": 4.211, "c": 28.906}, "sites": [["Mg", "4e", 0, 0, 0.4066], ["Cd", "2a", 0, 0, 0], ["Cd", "4e", 0, 0, 0.1875], ["Te", "2c", 0, 0.5, 0.25], ["S", "4f", 0, 0.5, 0.0495], ["S", "4f", 0, 0.5, 0.6375]], "relaxed_in": "r²SCAN+rVV10", "starting_structure": "a calculated one, made by putting other elements into a structure from the Materials Project or the Crystallography Open Database and relaxing it with the learned potential PET-OMat"}, "ground_state": {"method": "r²SCAN+rVV10", "program": "dft", "energy_above_hull_meV_per_atom": 51, "magnetic_order": "none"}, "notes_on_the_results": {"notes": ["The Born charges, as means over directions and each element's atoms, are 2.01 for Mg, 2.10 for Cd, −1.68 for Te and −2.16 for S."]}, "run_times": {"this_property": ["r²SCAN+rVV10 finite-difference Γ-point phonons with their ground state (10 atoms, 128 k-points): 91 s on 16 vCPUs (AMD EPYC).", "r²SCAN DFPT permittivity and Born charges with their ground state (10 atoms, 128 k-points, further k-points of its own for the field's response): 3.4 min on 4 vCPUs (Intel Xeon Platinum 8488C).", "Together these used 38 vCPU-minutes."]}}